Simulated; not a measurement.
{"formula": "PdGeAs4", "space_group": "P2_1/c", "property": "optical response and colour of a metal", "method": {"name": "r²SCAN", "program": "dft", "known_error": "In our tests on 21 metals, its reflectance near 633 nm missed the measured one by 4 percentage points in the median, but by 19 to 28 in copper, TiN and AuAl₂, and in an earlier test by 38 in VN."}, "notes": ["The spectrum is that of independent particles, without local fields or spin–orbit coupling. The free electrons' damping isn't calculated, but taken as 0.1 eV. The transitions between bands are smeared by 0.1 eV, and their lifetimes, which would smooth peaks and dips, are left out.", "A reflectance is a flat surface's at normal incidence, and the colour is that of its mirror reflection in daylight. They and ε are means over polarisations. The film is free-standing and has that mean ε, and the sunlight is AM1.5G. The sphere is far smaller than the wavelength, and a value for a range is a mean over photon energy.", "The lowest plasmon is taken as the first energy at which ε₁ rises through zero with an ε₂ under 2, or under 5 if that zero is sharp. The strongest peak of energy loss can lie far higher. Over 8 eV ε₁ often grazes zero, so the plasmon can be many eV wide, and another zero could have counted. Its energy hasn't been tested against measurement."], "structure": {"cell": {"a": 6.147, "b": 6.146, "c": 6.156, "beta": 90.51}, "sites": [["Pd", "2a", 0, 0, 0], ["Ge", "2d", 0.5, 0, 0.5], ["As", "4e", 0.1039, 0.1189, 0.3826], ["As", "4e", 0.3782, 0.6077, 0.3919]], "relaxed_in": "r²SCAN", "starting_structure": "a calculated one from the Alexandria database"}, "values": {"unscreened_plasma_energy_of_free_electrons_eV": 2.75, "least_unscreened_plasma_energy_over_polarisations_eV": 2.21, "polarisation_of_plasmon_and_onset": "in the direction in which the crystal conducts best", "lowest_plasmon_eV": 18.92, "interband_onset_eV": null, "reflectance_percent": {"450 nm": 58, "550 nm": 57, "633 nm": 58, "650 nm": 59}, "permittivity_at_633_nm": {"ε1": 5.8, "ε2": 31}, "interband_ε2": {"0.5 eV": 25, "0.75 eV": 33, "1 eV": 34, "1.25 eV": 33, "1.5 eV": 34, "2 eV": 30, "3 eV": 21, "5 eV": 8.3}, "colour_CIELAB": {"L*": 81, "a*": 0, "b*": 0, "C*": 0}, "sunlight_absorbed_by_an_opaque_piece_percent": 42, "daylight_through_a_10_nm_film_percent": 15, "width_of_hyperbolic_range_eV": 0.0, "absorption_of_a_small_sphere_in_water_um2_per_um3": {"400 to 700 nm": 10, "700 to 1350 nm": 3.1}, "mean_interband_ε2_from_800_to_2500_nm": 33}, "ground_state": {"method": "r²SCAN", "program": "dft", "energy_above_hull_meV_per_atom": 81, "magnetic_order": "none"}, "notes_on_the_results": {"notes": ["The free electrons' plasma energy is 2.75 eV (3.4 at 14° from c, 2.6 along b and 2.2 at 13° from a). The plasmon is given for light polarised in the direction in which the crystal conducts best. That polarisation's ε₁ first rises through zero at 0.45 eV, but with an ε₂ of 38 that is too damped to count as a plasmon. The lowest zero that is sharp, or has little loss, is the plasmon at 18.92 eV.", "Up to 8 eV, the mean ε₂ of the transitions between bands has a local peak of 35 at 1.0 eV. For light polarised in the direction in which the crystal conducts best, the ε₂ of the transitions between bands is already over 1 at 0.3 eV, the lowest energy that is looked at, so no onset is given. A clear window, in which it stays under 1 just above the plasmon, is looked for only where the plasmon lies under 5 eV.", "At 633 nm, by axis, ε is −0.39 + 27i at 24° from c, 7.4 + 36i at 24° from a and 10 + 29i along b. Depending on the polarisation, the reflectance runs from 56 to 60%, a contrast of 5 points by the unrounded values.", "The absorption of a small sphere of it in water has no strong, clear peak between 0.5 and 5 eV, but rises to 65 μm² per μm³ by 5 eV. The sphere's plasmon needs ε₁ near −3.5 and a small ε₂.", "From 2.39 eV to 2.68 eV, ε₁ is negative for one polarisation and positive for another, and that is the widest of several such stretches. But to count as hyperbolic it has to be larger in size than ε₂ in both, and no such range is 0.05 eV wide. Within that stretch it comes nearest at 2.44 eV, where ε is −1.9 + 31i at 40° from a and 1.6 + 29i along b."]}, "run_times": {"this_property": ["r²SCAN single point with independent-particle optics (12 atoms, 250 k-points, 172 bands, k·p interpolation between the k-points): 54 s on 16 vCPUs (AMD EPYC)."]}}